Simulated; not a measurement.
{"formula": "Lu2NiSn6", "space_group": "Cmmm", "property": "plasma frequency and Fermi velocity", "method": {"name": "r²SCAN", "program": "The DFT code and BoltzTraP2 26.3.1", "known_error": "In our tests on 28 metals, its plasma frequencies missed the measured ones by 13% in the median and were mostly too high, most of all in the magnets Fe and FeSn, at 1.7 and 2.6 times the measured."}, "notes": ["BoltzTraP2 interpolated the bands from 1199 irreducible k-points. The sums over the Fermi surface are at 300 K, without spin–orbit coupling. The plasma frequency is Drude's, unscreened. All electrons are taken to have one mean free path λ, which isn't calculated. Correlations that make electrons heavier are left out.", "The remaining notes are on the crystal's structure and ground state.", "r²SCAN puts grey tin, the reference for Sn, about 0.1 eV per atom too far below white tin, the metal (against the real difference in Mehl et al., arXiv:2010.07168). So a metal's formation energy can be about 0.1 eV too high for each Sn atom, as our fit to measured intermetallics also finds, with a wide scatter. That changes its energy above the hull only where elemental Sn is a competing phase."], "structure": {"cell": {"a": 4.3, "b": 22.441, "c": 4.353}, "sites": [["Lu", "4i", 0, 0.1772, 0], ["Ni", "2c", 0.5, 0, 0.5], ["Sn", "4i", 0, 0.4303, 0], ["Sn", "4j", 0, 0.0705, 0.5], ["Sn", "4j", 0, 0.2947, 0.5]], "relaxed_in": "r²SCAN", "starting_structure": "a measured one from the Crystallography Open Database"}, "values": {"plasma_frequency_eV": 4.69, "rms_fermi_velocity_1e5_m_per_s": 8.1, "resistivity_times_mean_free_path_1e-16_ohm_m2": 18.9, "lowest_plasma_frequency_eV": 2.94, "highest_plasma_frequency_eV": 5.65, "resistivity_times_mean_free_path_along_best_axis_1e-16_ohm_m2": 13.3, "resistivity_times_mean_free_path_along_worst_axis_1e-16_ohm_m2": 41.5}, "ground_state": {"method": "r²SCAN", "program": "dft", "energy_above_hull_meV_per_atom": 1, "magnetic_order": "none"}, "notes_on_the_results": {"notes": ["The plasma frequency is 5.65 eV along a, 5.03 along c and 2.94 along b, with a root mean square of 4.69. On their own k-mesh, these sums have 0.30 states per eV and atom at the Fermi level.", "The resistivity times λ is 13.3 × 10⁻¹⁶ Ω m² along a, 16.8 along c and 41.5 along b, with a harmonic mean of 18.9."]}, "run_times": {"this_property": ["r²SCAN single point with band energies, 7 runs (9 atoms, 243 k-points): from 10 s (bands at 85 k-points) to 33 s (bands at 1,199 k-points) on 16 vCPUs (AMD EPYC), summing to 2.5 min.", "BoltzTraP2, band interpolation and Boltzmann transport, 4 runs (9 atoms, 5 bands): from 5 s (85 irreducible k-points) to 10 s (1,199 irreducible k-points) on 4 vCPUs (AMD EPYC), summing to 28 s.", "Together these used 41 vCPU-minutes."]}}